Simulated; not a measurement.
{"formula": "La2Au4InGe3", "space_group": "P-4m2", "property": "orbital make-up of the electronic states", "method": {"name": "r²SCAN, with Löwdin's projections of the states", "program": "our DFT code", "known_error": "In our tests on 61 crystals, our DFT code and VASP agreed within 0.05 eV on a centre and 1 point on a share nine times in ten, but another choice of orbitals often changes a share by 10 to 60% of itself, and typically moves a centre by 0.1 eV, or by 0.3 for an early metal's d and 0.7 for a metal's p."}, "notes": ["Our DFT code projects the states on free atoms' orbitals, made orthogonal by Löwdin's method, and our own script averages over energy, so counts and shares are approximate.", "A shell's centre is the mean energy of the middle 80% of its filled states, over all its element's atoms, and its marks are the means around their 10% and 90% points. Its count includes its share of the bonds, so a formally empty shell has one too.", "Energies are from the Fermi level, and states are counted down to −12 eV, or −17 for La 5d, In 5s, In 5p, Ge 4s and Ge 4p. A shell may have gaps between its marks, so its centre is a mean and needn't be a level. Weight in a distant band can pull a mark far out, and the centre too.", "Densities of states are of both spins, and are converged to about 5%, except beside narrow peaks and in dips. Those at the Fermi level are averaged over about 0.1 eV, so beside a steep edge they take in its tail.", "The rest of the states lies in shells that aren't named, such as most elements' outer s, or in no orbital, as between the atoms. Most metals' empty p shells aren't projected on, so their neighbours' counts and shares take in part of that weight.", "The d shell of La is wide enough to take in part of the neighbours' states, so its weight in the filled states and at the Fermi level can be too high.", "The f shell of La is empty in the free atom, so its count is mixed in from other states, and its weight in the filled states and at the Fermi level depends much on the projection.", "These states are calculated without spin–orbit coupling, which would split Au 5d and In 5p."], "structure": {"cell": {"a": 4.423, "c": 11.109}, "sites": [["La", "2g", 0, 0.5, 0.2323], ["Au", "1a", 0, 0, 0], ["Au", "1b", 0.5, 0.5, 0], ["Au", "2g", 0, 0.5, 0.6455], ["In", "1c", 0.5, 0.5, 0.5], ["Ge", "1d", 0, 0, 0.5], ["Ge", "2g", 0, 0.5, 0.8704]], "relaxed_in": "r²SCAN", "starting_structure": "a calculated one from the Alexandria database"}, "values": {"filled_shells": {"La 5d": {"electrons_per_atom": 2.1, "centre_eV": -2.65, "lower_mark_eV": -7.6, "upper_mark_eV": -0.4}, "La 4f": {"electrons_per_atom": 0.2, "centre_eV": -1.94, "lower_mark_eV": -5.7, "upper_mark_eV": -0.2}, "Au 5d": {"electrons_per_atom": 9.5, "centre_eV": -5.25, "lower_mark_eV": -6.4, "upper_mark_eV": -3.6}, "In 5s": {"electrons_per_atom": 1.2, "centre_eV": -5.85, "lower_mark_eV": -9.3, "upper_mark_eV": -1.6}, "In 5p": {"electrons_per_atom": 2.2, "centre_eV": -3.56, "lower_mark_eV": -8.9, "upper_mark_eV": -0.6}, "Ge 4s": {"electrons_per_atom": 1.5, "centre_eV": -8.82, "lower_mark_eV": -10.6, "upper_mark_eV": -2.7}, "Ge 4p": {"electrons_per_atom": 3.0, "centre_eV": -3.42, "lower_mark_eV": -6.6, "upper_mark_eV": -0.7}}, "states_at_the_fermi_level_per_eV_per_atom": 0.37, "mean_states_per_eV_per_atom_in_ranges_from_the_fermi_level": {"−1.5 to 0 eV": 0.47, "−0.3 to 0 eV": 0.31, "0 to 0.3 eV": 0.39, "0 to 1.5 eV": 0.38}, "shares_at_the_fermi_level_percent": {"La 5d": 32, "Ge 4p": 28, "Au 5d": 11, "In 5p": 8, "La 4f": 6, "Ge 4s": 3, "In 5s": 2, "the rest": 9}, "states_at_the_fermi_level_per_eV_per_atom_of_its_element": {"La 5d": 0.58, "La 4f": 0.11, "Au 5d": 0.1, "In 5s": 0.078, "In 5p": 0.31, "Ge 4s": 0.038, "Ge 4p": 0.35}}, "ground_state": {"method": "r²SCAN", "program": "our DFT code", "energy_above_hull_meV_per_atom": 13, "magnetic_order": "none"}, "notes_on_the_results": {"notes": ["Within 1.5 eV of the Fermi level the density of states, per eV and atom and averaged over about 0.1 eV, is highest (0.98) at the upper end of that range. Within 1.5 eV of the Fermi level it is lowest (0.19) at +1.00 eV."]}, "run_times": {"this_property": ["Our DFT code, r²SCAN single point with density of states (10 atoms, 256 k-points, 1,350-point k-mesh for the density of states): 40 s on 16 vCPUs (AMD EPYC)."]}}